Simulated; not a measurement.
{"property": "XPS core-level shifts at a defect", "host": "silicon", "formula": "Si", "space_group": "Fd-3m", "defect": "Bi on a site of Si next to an interstitial N", "symbol": "Bi_Si–N_i(0)", "charge": 0, "series": ["Core-level shifts of N in silicon", "Core-level shifts of Bi in silicon", "Core-level shifts of the host's atoms around a guest on a site of Si next to an interstitial N in silicon"], "method": "Every value is calculated by DFT, and not measured, in the plane-wave PAW program VASP 6.6.1. The cell has 216 sites, on a lattice from r²SCAN in our DFT code, with one mean-value k-point, a cutoff of 410 eV and the PAW files Bi_d, N and Si_GW. The start is the lowest state of this charge in an earlier search of many sites, shapes and spins, in r²SCAN and HSE06. Its relaxation is in the meta-GGA r²SCAN, as a closed shell. That state's bonds, charges and core levels are used to choose at most three atoms, within 5.5 Å of the defect. On that structure, r²SCAN, the screened hybrid HSE06 and the GGA PBEsol give each one's binding energy as the difference of two total energies (ΔSCF), without and with a whole core hole. Its electron leaves the cell, the valence electrons relax, and the atoms and the other core electrons are held. The hole has no spin, and there is no spin–orbit coupling. Such an energy holds a constant of the PAW file, so only its shift is given, from a reference in the same supercell. Our own code aligns each cell with the perfect one by its far atoms' core levels, and takes out the potential of a charged defect's images, as Kumagai and Oba's point charges (Phys. Rev. B 89, 195205) in the crystal's calculated static permittivity. The warm-ups start from neutral atoms' density, which in a charged cell draws a harmless warning from VASP's mixer (BRMIX).", "definitions": "A positive shift is to a higher binding energy. It's that between two peaks of one sample, with one Fermi level, in the limit of few defects. A defect that moves the Fermi level also moves all the peaks together, which isn't counted. A charged defect's own potential is counted, with no screening by free carriers or by a nearby defect of the other sign. The initial-state part is from the Kohn–Sham core level in the ground state, and the screening part is the rest, which is negative where the electrons screen the hole better than at the reference. The final state is the one that an SCF with a closed shell reached, and there are no satellites, widths or intensities. Few atoms lie beside a dilute defect, so a shift doesn't show that its peak could be seen. A small v is a vacancy.", "lab_check": "This method missed its lab check, whose mark was a mean miss of 25%. On 36 shifts of a host's atom with one or two known bonds changed, r²SCAN's mean miss was 0.63 eV, or 56% of the measured shifts' mean size (59% in HSE06 and 52% in PBEsol). Of the 34 that were measured at 0.3 eV or more, it gave 33 the right sign and 1 almost no shift, but it gave the smaller shift of Si–H in silicon the wrong sign. All are lines of O, C, Si, Ge or As, so no metal's line was checked, and none was measured at a lone defect in a bulk crystal. They are of the same bond at a surface, at an interface or in a film, where its strain, screening and charge differ. Our shift was too large in 13 of the 14 where our defect was charged (mostly O–H), and too small in 15 of the 22 where it was neutral. On 6 shifts between two forms of a guest, mostly in heavily doped or implanted samples, r²SCAN's mean miss was 2.55 eV (89%), with every sign right. Most of that miss is from two shifts in SiO₂ between forms of opposite charge, which it made about 2.5 times too large.", "known_error": "In our tests in r²SCAN, a cell about twice as large moved 35 shifts at 16 charged defects by a mean 0.02 eV (1.5% of their mean size) and at most 0.08, and 12 shifts at 6 neutral ones by a mean 0.04 eV (6%) and at most 0.15, at a deep defect in silicon. A cutoff of 600 eV with harder PAW files for the light elements moved 20 shifts by a mean 0.01 eV (0.7%). Like atoms' core levels in the perfect cells differ by up to 0.04 eV, and mostly by under 0.01, so a shift of under 0.1 eV means little. Searching 61 defects again, with three times the random moves, found a lower state at 7 of their 183 stable charges (4%).", "notes": ["With one k-point, atoms that should be alike beside a deep defect in silicon can differ in their places and shifts, and the most shifted of them is the one given. ", "Bi's PAW file holds its 5s and 5p shells frozen. It wasn't tested, but in our tests on gas molecules such files made W's and Pt's 4f shifts 31 and 4% larger than all-electron ΔSCF's in PySCF.", "In our tests on a few gas molecules, the frozen core of this PAW file for Si made Si 2p shifts about 10% larger than all-electron ΔSCF's in PySCF with bonds to F or Cl, and about 20% with bonds to O."], "lines": [{"line": "N 1s", "atom": "N1", "which": "the defect's own N", "neighbours_in_r²SCAN": "3 Si at 1.72 to 1.77 Å", "against": "the line of N_Si(-1) in the same crystal", "shift_eV": {"r²SCAN": -0.44, "HSE06": -0.5, "PBEsol": -0.37}, "agreement_between_methods": "The three methods agree on the sign. They span 0.13 eV, or 30% of their mean size.", "parts_in_r²SCAN_eV": {"initial_state": -0.68, "screening": 0.24}, "alignment_and_images_included_in_r²SCAN_eV": 0.3, "reference_sites_in_r²SCAN": [{"neighbours": "3 Si at 1.83 Å"}]}, {"line": "Bi 4f", "atom": "Bi2", "which": "the defect's own Bi", "neighbours_in_r²SCAN": "4 Si at 2.62 to 2.83 Å", "against": "the line of Bi_Si(+1) in the same crystal", "shift_eV": {"r²SCAN": -0.88, "HSE06": -0.89, "PBEsol": -0.79}, "agreement_between_methods": "The three methods agree on the sign. They span 0.10 eV, or 12% of their mean size.", "parts_in_r²SCAN_eV": {"initial_state": -0.83, "screening": -0.05}, "alignment_and_images_included_in_r²SCAN_eV": -0.2, "reference_sites_in_r²SCAN": [{"neighbours": "4 Si at 2.62 Å"}]}, {"line": "Si 2p", "atom": "Si5", "which": "the Si whose bonds the defect changes most, or one of several such, which is on or near a site of its own, 1.8 Å from the nearest part of the defect", "neighbours_in_r²SCAN": "1 N at 1.77 Å, 3 Si at 2.28 to 2.34 Å and 1 Bi at 2.83 Å", "against": "the line of Si in the perfect crystal", "shift_eV": {"r²SCAN": 0.4, "HSE06": 0.39, "PBEsol": 0.36}, "agreement_between_methods": "The three methods agree on the sign. They span 0.04 eV, or 10% of their mean size.", "parts_in_r²SCAN_eV": {"initial_state": 0.38, "screening": 0.02}, "alignment_and_images_included_in_r²SCAN_eV": 0.06, "reference_sites_in_r²SCAN": [{"neighbours": "4 Si at 2.36 Å"}]}], "structure_in_r²SCAN": {"shape": "One N lies between the sites, with 3 Si at 1.72 to 1.77 Å. One Bi lies on a 4-fold site of Si, with 4 Si at 2.62 to 2.83 Å. Those two atoms are 4.29 Å apart. Of the host's other atoms, these have drawn apart: Si–Si from 2.36 to 3.15 Å.", "largest_force_eV_per_Å": 0.02, "triplet_above_the_closed_shell_at_this_structure_and_k_point_eV": 0.94, "nearest_and_most_shifted_atoms": {"columns": "atom, x, y and z (Å from the defect's middle), and initial-state shift (eV; Bi 4f, N 1s and Si 2p) from its own site in the perfect crystal, or for one of the defect's own atoms from its reference", "rows": ["N1 1.481 -1.483 -0.458 -0.68", "Bi2 -1.481 1.483 0.458 -0.83", "Si3 2.635 -2.634 -0.998 +0.04", "Si4 0.993 -0.993 1.135 -0.16", "Si5 0.276 -0.272 -0.903 +0.38", "Si6 -3.113 3.109 -0.796 -0.15", "Si7 -0.091 2.991 2.132 +0.14", "Si8 -2.989 0.091 2.135 +0.14", "Si9 1.217 -4.036 -2.187 -0.22", "Si10 4.038 -1.215 -2.186 -0.23", "Si11 -0.247 -2.605 2.200 -0.17", "Si12 2.607 0.246 2.199 -0.16", "Si13 -1.494 -1.263 -2.078 -0.03", "Si14 1.261 1.500 -2.077 -0.02", "Si15 3.853 -3.852 0.636 +0.02", "Si16 -0.162 -2.616 -3.472 -0.06"]}, "references": {"Bi_Si(+1)": "One Bi lies on a 4-fold site of Si, with 4 Si at 2.62 Å.", "N_Si(-1)": "One N lies 0.76 Å from a 4-fold site of Si, with 3 Si at 1.83 Å."}, "primitive_cell_Å": ["0.0000 2.7221 -2.7221", "-2.7221 -2.7221 0.0000", "0.0000 2.7221 2.7221"], "supercell_matrix": [[-3, -6, -3], [-3, 0, 3], [-3, 0, -3]], "nearest_image_Å": 16.3}, "run_times": ["r²SCAN relaxation in VASP, with core levels and a triplet's single point, 3 runs (216 to 217 atoms): 1,048 to 2,668 s each on 16 vCPUs (AMD EPYC, Intel Xeon).", "r²SCAN relaxation of the perfect cell in VASP, with core levels and Bader charges (216 atoms): 645 s on 16 vCPUs (AMD EPYC).", "r²SCAN single point in VASP, and its Bader charges in critic2 (216 atoms): 600 s on 16 vCPUs (AMD EPYC).", "r²SCAN single points without a core hole and with each, in VASP, from a semilocal warm-up, 4 runs (216 to 217 atoms): 837 to 6,020 s each on 16 vCPUs (AMD EPYC).", "HSE06 single point without a core hole, in VASP, from a semilocal warm-up, 4 runs (216 to 217 atoms): 1,399 to 2,841 s each on 16 vCPUs (AMD EPYC).", "HSE06 single point with a core hole, in VASP, from a semilocal warm-up, 6 runs (216 to 217 atoms): 1,426 to 2,570 s each on 16 vCPUs (AMD EPYC, Intel Xeon).", "PBEsol single points without a core hole and with each, in VASP, from a semilocal warm-up, 4 runs (216 to 217 atoms): 415 to 1,090 s each on 16 vCPUs (AMD EPYC).", "PBEsol single point without a core hole, in VASP, from a semilocal warm-up (216 atoms): 205 s on 16 vCPUs (AMD EPYC)."]}